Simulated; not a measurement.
{"material": "amorphous Y₀.₈Pr₀.₂O₁.₅ on monolayer MoS₂", "family": "amorphous insulators on monolayer channels", "design": {"channel": "MoS2", "host": "Y", "guest": "Pr", "share": 0.2, "nitrogen": 0}, "what": "one periodic stack of partly crystallised Y₀.₈Pr₀.₂O₁.₅ and monolayer MoS₂, with two interfaces", "formula": "Mo12Pr9Y35H8O70S24", "method": "A stack is periodic, with one perfect trigonal prismatic sheet of 12 formula units between the two faces of a film of the insulator. The film was melted and quenched alone by the learned potential PET-MAD, with every mass set to 25 u, and four hydrogens on each face, which extra anions balance (two H₂O in an oxide). Restraints kept it within 21 Å, the anions apart, and each hydrogen on an anion near its face. That potential, with D3's dispersion, laid the sheet on the film and set the stack's height. Then r²SCAN+rVV10 relaxed its atoms for up to about eight steps at Γ, and r²SCAN at one other k-point lined up the sheet and the film's middle by the potentials at their atoms. The insulator's edges are medians over 6 cells of the glass alone, which PET-MAD quenched and r²SCAN relaxed. They are from PBE0 with 1/ε∞ of exact exchange, in one snapshot of PET-MAD's zero-point and 300 K vibrations. The sheet is cut from the 2H crystal, as r²SCAN+rVV10 relaxes that. Its edges are the free sheet's in HSE06, each moved as spin–orbit coupling moves r²SCAN's. The code is our DFT code, but for the crystal, the spin–orbit shifts and the glass's ε∞, which are VASP's.", "check_against_measurements": {"summary": "This method failed its check, against 20 barriers for holes by photoemission on MoS₂ and WS₂ of one or more layers. A change of insulator was 1.31 eV off (root mean square), where 0.5 was allowed and predicting no change gives 1.28. The values were 1.0 eV off, and the worst, one each of TiO₂ and ZnO, 2.5 eV. Three changes of channel on silica were 0.95 eV off, against 0.57. Six conduction edges by internal photoemission were from 0.4 eV too low to 1.4 eV too high. These figures are from before hydrogen was tethered to the anions in the melt. The channel's gap, which the barrier for electrons subtracts, is unchecked, as are the density, the permittivity and the bonds.", "properties": {}}, "known_limit": "Where our DFT code holds a lanthanide's 4f shell in the core, it uses pslibrary's PAW files with an added f projector. That projector was set by agreement with VASP, so a repeat in VASP isn't wholly independent.", "caveats": ["The barriers rest on the dipoles of the film's faces, which the potential and the assumed amount of hydrogen set, and the standard errors leave that out. The potential feels no long-range field, and nothing keeps a film unpolarised. So a stack's barriers are for the film's middle, between faces whose own can differ by 2 eV. An insulator that is grown on a sheet may meet it quite differently, and its screening of the sheet's gap isn't included.", "A stack has a gap if r²SCAN gives it over 0.3 eV at its one k-point. The others are averaged in, and the mean is unsound if they are the majority.", "The learned potential treated Pr as La. DFT has Pr with its 4f shell in the core, so the edges leave out any 4f levels.", "By our own rule, a cell is partly crystallised if its cations' strongest Bragg peak is over half a perfect crystal's. Glassy ones have 0.15 to 0.4 of it, and some lie between.", "The hybrid's gaps of these glasses can miss those of real films by about 2 eV either way. Silica's is 9.9 eV against a measured 8.9 (Afanas'ev and Stesmans, 2000).", "The quick quench leaves defects in some films, such as molecules of water, or silicon with under four anions."], "this_stack": {"electron_barrier_ev": 3.563, "hole_barrier_ev": -0.218, "r2scan_gap_at_one_k_point_ev": 0.535}, "mean_of_all_stacks": {"electron_barrier_ev": 3.466, "hole_barrier_ev": -0.124, "percent_with_a_gap": 100.0}, "partly_crystallised": true, "strongest_bragg_peak_of_the_cations": 0.604, "closest_pair_across_without_hydrogen": {"atoms": "S–O", "angstrom": 2.78}, "hydrogens_on_no_anion": 0, "oxygens_with_two_or_more_hydrogens": 0, "quench_ps": 14.1, "structure_from_learned_potential": {"lattice_angstrom": [[11.0, 0.0, 0.0], [-5.5, 9.526, 0.0], [0.0, 0.0, 24.76]], "sites_fractional": [["Mo", 0.1766, 0.6515, 0.0455], ["S", 0.84, 0.3168, 0.9842], ["S", 0.8438, 0.3149, 0.1073], ["Mo", 0.3413, 0.9828, 0.0458], ["S", 0.0089, 0.6496, 0.983], ["S", 0.0103, 0.6513, 0.1088], ["Mo", 0.1751, 0.1486, 0.0454], ["S", 0.8431, 0.8181, 0.9829], ["S", 0.8424, 0.8183, 0.1084], ["Mo", 0.343, 0.4836, 0.0454], ["S", 0.0107, 0.1503, 0.982], ["S", 0.0091, 0.1501, 0.1078], ["Mo", 0.5098, 0.818, 0.0447], ["S", 0.1779, 0.4864, 0.9828], ["S", 0.177, 0.4845, 0.1079], ["Mo", 0.5094, 0.3172, 0.0463], ["S", 0.1766, 0.9831, 0.9824], ["S", 0.1756, 0.9836, 0.1085], ["Mo", 0.6765, 0.6518, 0.0452], ["S", 0.3436, 0.3149, 0.9839], ["S", 0.3411, 0.3165, 0.1084], ["Mo", 0.8428, 0.9843, 0.0449], ["S", 0.5103, 0.6494, 0.9823], ["S", 0.5096, 0.6519, 0.1079], ["Mo", 0.6749, 0.1484, 0.0456], ["S", 0.342, 0.818, 0.9825], ["S", 0.3436, 0.8177, 0.108], ["Mo", 0.8427, 0.4846, 0.0462], ["S", 0.5081, 0.1496, 0.9838], ["S", 0.5092, 0.1498, 0.1085], ["Mo", 0.0097, 0.8171, 0.0456], ["S", 0.6759, 0.483, 0.9829], ["S", 0.675, 0.4869, 0.1079], ["Mo", 0.011, 0.3172, 0.0449], ["S", 0.6764, 0.9849, 0.9815], ["S", 0.6765, 0.9832, 0.108], ["O", 0.3459, 0.4447, 0.6625], ["O", 0.4411, 0.7159, 0.8632], ["Y", 0.9452, 0.31, 0.3954], ["O", 0.7914, 0.379, 0.423], ["Y", 0.923, 0.6176, 0.3982], ["Y", 0.8237, 0.3478, 0.6233], ["O", 0.522, 0.0771, 0.4569], ["Y", 0.2473, 0.0159, 0.7456], ["O", 0.5295, 0.9284, 0.6016], ["O", 0.8938, 0.1431, 0.4594], ["Y", 0.1694, 0.4373, 0.6195], ["O", 0.285, 0.4539, 0.5422], ["Y", 0.805, 0.2642, 0.2727], ["Y", 0.4791, 0.9145, 0.3097], ["O", 0.2436, 0.6629, 0.6084], ["Y", 0.8491, 0.9696, 0.3128], ["O", 0.3274, 0.9688, 0.826], ["O", 0.289, 0.7227, 0.493], ["Pr", 0.7891, 0.5951, 0.2716], ["O", 0.3916, 0.0386, 0.3564], ["Y", 0.7682, 0.4088, 0.5082], ["O", 0.2636, 0.1601, 0.2801], ["O", 0.4514, 0.824, 0.3968], ["O", 0.3087, 0.9282, 0.6844], ["O", 0.618, 0.4349, 0.8346], ["Pr", 0.1383, 0.0316, 0.5863], ["O", 0.8167, 0.3873, 0.7711], ["O", 0.7367, 0.6042, 0.361], ["Y", 0.5811, 0.6112, 0.8423], ["Y", 0.0569, 0.2881, 0.5127], ["Y", 0.1059, 0.6945, 0.5447], ["O", 0.7795, 0.1497, 0.6674], ["Y", 0.294, 0.5948, 0.4246], ["O", 0.6259, 0.8174, 0.3079], ["O", 0.6209, 0.2859, 0.6714], ["Y", 0.367, 0.3576, 0.4742], ["O", 0.0817, 0.6081, 0.8453], ["O", 0.0543, 0.8003, 0.7531], ["Y", 0.1523, 0.7072, 0.6854], ["Pr", 0.8325, 0.4343, 0.86], ["Y", 0.0946, 0.8102, 0.8394], ["O", 0.7819, 0.8747, 0.6633], ["O", 0.0365, 0.3246, 0.3188], ["Pr", 0.5147, 0.4003, 0.6085], ["Y", 0.4787, 0.0851, 0.5425], ["Y", 0.9051, 0.2692, 0.7371], ["O", 0.735, 0.3862, 0.213], ["O", 0.5264, 0.4939, 0.2735], ["O", 0.3246, 0.5411, 0.3381], ["O", 0.886, 0.8878, 0.552], ["O", 0.6423, 0.3217, 0.3099], ["Pr", 0.4357, 0.198, 0.8578], ["O", 0.2865, 0.6565, 0.7374], ["Y", 0.1377, 0.5629, 0.3009], ["Y", 0.5573, 0.6314, 0.3569], ["O", 0.8624, 0.1009, 0.2419], ["Y", 0.011, 0.9991, 0.4409], ["O", 0.5746, 0.0859, 0.2513], ["O", 0.0972, 0.8593, 0.404], ["O", 0.5983, 0.6416, 0.5731], ["O", 0.942, 0.8412, 0.2852], ["O", 0.0969, 0.0249, 0.8249], ["Y", 0.713, 0.7252, 0.4922], ["Y", 0.7753, 0.0111, 0.5918], ["O", 0.4325, 0.526, 0.7774], ["O", 0.0948, 0.5642, 0.3963], ["Y", 0.808, 0.711, 0.618], ["O", 0.2761, 0.375, 0.8673], ["Y", 0.2794, 0.3239, 0.7344], ["O", 0.4142, 0.2387, 0.7624], ["O", 0.7498, 0.1201, 0.3554], ["O", 0.6281, 0.1833, 0.8577], ["Pr", 0.6, 0.9711, 0.823], ["O", 0.6744, 0.7846, 0.7888], ["O", 0.6595, 0.5763, 0.6894], ["Y", 0.3127, 0.9032, 0.4329], ["Pr", 0.4818, 0.2276, 0.2452], ["O", 0.0236, 0.4346, 0.2257], ["O", 0.9714, 0.3213, 0.8818], ["Pr", 0.8985, 0.9178, 0.7467], ["Y", 0.1617, 0.9473, 0.3172], ["O", 0.5575, 0.9388, 0.739], ["O", 0.4971, 0.5916, 0.4504], ["O", 0.3775, 0.1578, 0.6015], ["O", 0.2499, 0.7975, 0.2911], ["O", 0.0577, 0.0803, 0.3617], ["O", 0.2409, 0.9312, 0.5226], ["O", 0.1136, 0.3379, 0.7772], ["Y", 0.2365, 0.5556, 0.8137], ["Y", 0.5361, 0.0501, 0.6716], ["Y", 0.0483, 0.1873, 0.8461], ["Y", 0.6386, 0.4088, 0.7421], ["O", 0.7572, 0.4937, 0.5911], ["Pr", 0.5185, 0.7017, 0.7099], ["Y", 0.6681, 0.9848, 0.4346], ["O", 0.8574, 0.0899, 0.7957], ["O", 0.1624, 0.1534, 0.502], ["O", 0.5359, 0.3279, 0.5106], ["Y", 0.2284, 0.2977, 0.3381], ["O", 0.171, 0.3609, 0.4307], ["O", 0.0108, 0.2013, 0.5938], ["O", 0.0356, 0.7653, 0.6181], ["O", 0.0151, 0.4473, 0.6758], ["O", 0.1264, 0.1031, 0.7072], ["O", 0.7849, 0.864, 0.4182], ["O", 0.4066, 0.3204, 0.3918], ["O", 0.9267, 0.5299, 0.3132], ["O", 0.8545, 0.6976, 0.8631], ["O", 0.8788, 0.6392, 0.4875], ["Y", 0.4371, 0.7169, 0.5532], ["O", 0.6365, 0.8772, 0.513], ["O", 0.9888, 0.4495, 0.5461], ["Y", 0.5614, 0.2483, 0.3884], ["O", 0.7109, 0.2035, 0.5575], ["H", 0.7735, 0.3964, 0.1775], ["H", 0.0159, 0.483, 0.1948], ["H", 0.4836, 0.5326, 0.2505], ["H", 0.9554, 0.158, 0.2274], ["H", 0.2856, 0.3868, 0.9059], ["H", 0.8564, 0.7377, 0.8981], ["H", 0.4133, 0.7222, 0.8995], ["H", 0.0334, 0.381, 0.9098]]}, "structure_after_r2scan": {"lattice_angstrom": [[11.0, 0.0, 0.0], [-5.5, 9.526, 0.0], [0.0, 0.0, 24.76]], "sites_fractional": [["Mo", 0.1477, 0.5974, 0.0527], ["S", 0.8128, 0.2627, 0.9899], ["S", 0.8141, 0.2634, 0.1157], ["Mo", 0.3131, 0.931, 0.0524], ["S", 0.9806, 0.5967, 0.9891], ["S", 0.9801, 0.5982, 0.1149], ["Mo", 0.1461, 0.0968, 0.0525], ["S", 0.8145, 0.768, 0.9896], ["S", 0.813, 0.7642, 0.1153], ["Mo", 0.3148, 0.4316, 0.0524], ["S", 0.981, 0.0996, 0.9891], ["S", 0.981, 0.0982, 0.1162], ["Mo", 0.481, 0.7654, 0.0523], ["S", 0.1488, 0.4317, 0.9903], ["S", 0.1487, 0.4316, 0.1164], ["Mo", 0.4803, 0.2637, 0.0516], ["S", 0.1469, 0.9309, 0.9888], ["S", 0.146, 0.9303, 0.1156], ["Mo", 0.6471, 0.5989, 0.0508], ["S", 0.3131, 0.2626, 0.99], ["S", 0.3141, 0.2637, 0.1157], ["Mo", 0.814, 0.9332, 0.0528], ["S", 0.48, 0.5984, 0.9884], ["S", 0.482, 0.5989, 0.1152], ["Mo", 0.6463, 0.0977, 0.0528], ["S", 0.3134, 0.7644, 0.9894], ["S", 0.3143, 0.7648, 0.1159], ["Mo", 0.8127, 0.4301, 0.0521], ["S", 0.4798, 0.0965, 0.9888], ["S", 0.4796, 0.0984, 0.116], ["Mo", 0.9801, 0.7645, 0.0519], ["S", 0.6472, 0.4307, 0.9878], ["S", 0.6442, 0.4329, 0.1133], ["Mo", 0.9814, 0.2653, 0.0528], ["S", 0.6476, 0.9328, 0.9893], ["S", 0.6469, 0.9316, 0.1162], ["O", 0.3605, 0.4792, 0.6619], ["O", 0.4756, 0.7541, 0.8639], ["Y", 0.9462, 0.3203, 0.3942], ["O", 0.7978, 0.3948, 0.4208], ["Y", 0.9298, 0.6277, 0.3941], ["Y", 0.8261, 0.3538, 0.6203], ["O", 0.5257, 0.0915, 0.4532], ["Y", 0.2788, 0.0493, 0.7358], ["O", 0.5522, 0.8779, 0.6208], ["O", 0.879, 0.1685, 0.4632], ["Y", 0.1768, 0.4514, 0.6166], ["O", 0.2914, 0.4698, 0.5395], ["Y", 0.8086, 0.2651, 0.2724], ["Y", 0.4858, 0.922, 0.3076], ["O", 0.2417, 0.6748, 0.601], ["Y", 0.8482, 0.9691, 0.3173], ["O", 0.3201, 0.0003, 0.8209], ["O", 0.2937, 0.7372, 0.4895], ["Pr", 0.7882, 0.6008, 0.2722], ["O", 0.4008, 0.0569, 0.3503], ["Y", 0.7814, 0.4317, 0.5054], ["O", 0.26, 0.1664, 0.2769], ["O", 0.4538, 0.8344, 0.3936], ["O", 0.3274, 0.9609, 0.6699], ["O", 0.6365, 0.461, 0.8308], ["Pr", 0.1316, 0.0469, 0.5818], ["O", 0.8371, 0.4157, 0.7694], ["O", 0.7368, 0.6116, 0.3615], ["Y", 0.6124, 0.6468, 0.8374], ["Y", 0.0604, 0.2969, 0.5099], ["Y", 0.1128, 0.7133, 0.5383], ["O", 0.8018, 0.1704, 0.6696], ["Y", 0.2961, 0.6067, 0.4224], ["O", 0.6259, 0.8183, 0.3066], ["O", 0.6236, 0.2962, 0.6701], ["Y", 0.3695, 0.3721, 0.4719], ["O", 0.0981, 0.6361, 0.8443], ["O", 0.0739, 0.8425, 0.7457], ["Y", 0.1679, 0.7355, 0.6751], ["Pr", 0.8475, 0.4558, 0.8582], ["Y", 0.0981, 0.8372, 0.8322], ["O", 0.8099, 0.8914, 0.6583], ["O", 0.035, 0.3312, 0.3159], ["Pr", 0.5228, 0.4264, 0.6098], ["Y", 0.4666, 0.1244, 0.5345], ["Y", 0.9328, 0.3061, 0.7348], ["O", 0.7384, 0.3957, 0.2129], ["O", 0.5279, 0.4912, 0.2707], ["O", 0.3228, 0.545, 0.3349], ["O", 0.8897, 0.8987, 0.5441], ["O", 0.6554, 0.3326, 0.3121], ["Pr", 0.4545, 0.2264, 0.8538], ["O", 0.2996, 0.6901, 0.729], ["Y", 0.1422, 0.5704, 0.2988], ["Y", 0.5503, 0.6284, 0.354], ["O", 0.8685, 0.1015, 0.2432], ["Y", 0.0238, 0.9932, 0.441], ["O", 0.5847, 0.0934, 0.2483], ["O", 0.105, 0.8638, 0.4], ["O", 0.6088, 0.6487, 0.5669], ["O", 0.9434, 0.8445, 0.285], ["O", 0.0481, 0.0114, 0.8348], ["Y", 0.7155, 0.7367, 0.4868], ["Y", 0.7789, 0.0107, 0.5876], ["O", 0.4456, 0.5652, 0.7806], ["O", 0.0978, 0.5717, 0.3923], ["Y", 0.8196, 0.7228, 0.6129], ["O", 0.297, 0.3329, 0.8704], ["Y", 0.3047, 0.3673, 0.7372], ["O", 0.4312, 0.2696, 0.7618], ["O", 0.7546, 0.1238, 0.3535], ["O", 0.651, 0.2072, 0.8602], ["Pr", 0.6394, 0.0035, 0.8191], ["O", 0.7021, 0.8194, 0.7851], ["O", 0.665, 0.5906, 0.6863], ["Y", 0.3205, 0.9142, 0.4289], ["Pr", 0.4865, 0.2353, 0.2517], ["O", 0.0237, 0.4441, 0.2206], ["O", 0.9813, 0.3376, 0.8898], ["Pr", 0.9242, 0.9563, 0.742], ["Y", 0.1652, 0.9534, 0.3135], ["O", 0.5613, 0.9617, 0.7381], ["O", 0.4989, 0.6038, 0.4466], ["O", 0.3655, 0.1978, 0.5914], ["O", 0.2564, 0.8065, 0.2884], ["O", 0.0622, 0.0846, 0.3628], ["O", 0.2398, 0.9491, 0.5155], ["O", 0.1386, 0.3813, 0.782], ["Y", 0.2665, 0.6109, 0.806], ["Y", 0.5604, 0.0616, 0.6631], ["Y", 0.0607, 0.2095, 0.8455], ["Y", 0.6563, 0.4276, 0.7386], ["O", 0.7636, 0.5032, 0.5891], ["Pr", 0.5458, 0.7395, 0.7021], ["Y", 0.6711, 0.9987, 0.4342], ["O", 0.8769, 0.1261, 0.7922], ["O", 0.1644, 0.1651, 0.4961], ["O", 0.5465, 0.3419, 0.5008], ["Y", 0.2239, 0.3008, 0.3372], ["O", 0.1714, 0.3713, 0.4284], ["O", 0.0242, 0.2089, 0.5913], ["O", 0.0467, 0.7897, 0.6111], ["O", 0.0241, 0.4704, 0.6704], ["O", 0.1494, 0.1453, 0.7153], ["O", 0.7966, 0.8846, 0.4162], ["O", 0.4105, 0.3371, 0.3887], ["O", 0.935, 0.544, 0.3098], ["O", 0.8613, 0.6995, 0.8687], ["O", 0.8903, 0.6552, 0.4846], ["Y", 0.4426, 0.7212, 0.5521], ["O", 0.6356, 0.8858, 0.5118], ["O", 0.9793, 0.4476, 0.5438], ["Y", 0.5666, 0.2655, 0.3903], ["O", 0.6684, 0.17, 0.5717], ["H", 0.7883, 0.4034, 0.1803], ["H", 0.0007, 0.5056, 0.201], ["H", 0.4797, 0.5264, 0.2489], ["H", 0.9671, 0.1589, 0.2347], ["H", 0.3134, 0.3828, 0.904], ["H", 0.8795, 0.7615, 0.8991], ["H", 0.4465, 0.7663, 0.8994], ["H", 0.0642, 0.4257, 0.8987]]}, "definitions": "The barrier for holes is the channel's valence edge less the insulator's, and that for electrons is the insulator's conduction edge less the channel's. By our own rule, the glass's valence edge passes over one filled level for every 20 anions, which in oxides usually puts it 0.2 to 0.7 eV under the highest, and with nitrogen can put it further. Its conduction edge passes over up to as many empty levels that are spread over fewer than ten atoms.", "run_times": ["r²SCAN and HSE06 on the channel in our DFT code, 2 runs (3 to 12 atoms): 8 to 30 s each on 16 vCPUs (AMD EPYC, Intel Xeon).", "melt, quench and vibrations of the glass with PET-MAD, 6 runs (100 atoms): 2,038 to 2,684 s each on 4 vCPUs (AMD EPYC).", "r²SCAN relaxation of the glass in our DFT code, 6 runs (100 atoms): 202 to 702 s each on 16 vCPUs (AMD EPYC).", "levels of the glass in our DFT code, once with HSE06 and twice with dielectric-dependent PBE0, 6 runs (100 atoms): 234 to 413 s each on 16 vCPUs (AMD EPYC, Intel Xeon).", "melt and quench of the film with PET-MAD, 16 runs (122 atoms): 1,255 to 2,001 s each on 4 vCPUs (AMD EPYC).", "relaxation of the sheet on the film with PET-MAD and D3, 16 runs (158 atoms): 314 to 650 s each on 4 vCPUs (AMD EPYC, Intel Xeon).", "r²SCAN+rVV10 relaxation of the stack in our DFT code, 15 runs (158 atoms): 95 to 262 s each on 16 vCPUs (AMD EPYC, Intel Xeon).", "r²SCAN+rVV10 relaxation of the stack in our DFT code, with no result as it stopped with an error, 2 runs: 25 to 27 s each on 16 vCPUs (AMD EPYC)."]}